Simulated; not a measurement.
{"formula": "PdGeSe", "space_group": "Pca2_1", "property": "Bader charges", "method": {"name": "r²SCAN, with Bader's analysis of the density", "program": "our DFT code", "known_error": "In our tests on over 100 crystals, our DFT code's and VASP's mean charges of an element differed by 0.01 e in the median, and by about 0.3 e at most, in perchlorates, where our DFT code's match a calculation with all the electrons."}, "notes": ["A Bader charge is not an oxidation state: in a salt it's usually smaller, and in an alloy it also counts how the atoms share the space.", "Our own script averages the atoms' charges, and gives any maximum of the density on a bond between two like atoms of a non-metal or metalloid to those atoms.", "Electrons between the atoms, as in an electride, count as an atom's unless the density has a maximum there."], "caution": "The crystal's structure or ground state is in some doubt; see the notes after the results.", "values": {"mean_charges_e": {"Pd": -0.18, "Ge": 0.62, "Se": -0.44}, "mean_basin_volumes_Å3": {"Pd": 17.9, "Ge": 16.4, "Se": 21.9}}, "structure": {"cell": {"a": 6.067, "b": 6.141, "c": 6.035}, "sites": [["Pd", "4a", 0.0099, 0.2407, 0], ["Ge", "4a", 0.1146, 0.1265, 0.3819], ["Se", "4a", 0.1183, 0.638, 0.1127]], "relaxed_in": "r²SCAN", "starting_structure": "a calculated one, made by putting other elements into a structure from the Materials Project or the Crystallography Open Database and relaxing it with the learned potential PET-OMat"}, "ground_state": {"method": "r²SCAN", "program": "our DFT code", "energy_above_hull_meV_per_atom": 5, "magnetic_order": "none"}, "notes_on_the_results": {"notes": ["The remaining notes are on the crystal's structure and ground state.", "The crystal lies 5 meV per atom above another structure of this formula, one built by analogy in space group Pbca.", "The ground state's bands, in r²SCAN, touch or overlap only slightly, and that functional can close a real gap."]}, "run_times": {"this_property": ["Our DFT code, r²SCAN single point with Bader charges (12 atoms, 200 k-points): 1.7 min on 4 vCPUs (Intel Xeon)."]}}